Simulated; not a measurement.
{"formula": "CdS", "space_group": "F-43m", "property": "point defect", "of": {"defect": "Cl on S's site"}, "method": {"name": "r²SCAN supercell at one k-point, searched from several starting structures in PBEsol, corrected for its size, and set against HSE06's band edges, with the energies of the states that are stable or nearly so from a larger supercell of 128 atoms", "program": "VASP 6.6.1, with our DFT code for the band edges and the permittivity, and pydefect 0.10.1 for the correction", "known_error": "Twenty donors' levels were 0.15 eV from measured ones on average, but the seven deeper than 0.1 eV were 0.4 off and the worst 1.4; formation energies were 0.5 eV off for Schottky and Frenkel pairs, nearly all in halides, and a like calculation of neutral oxygen vacancies was 0.8 eV off; those tests had no larger supercell."}, "notes": ["Charges from +1 to −1 were calculated, in a supercell of 54 atoms whose images lie 12.5 Å apart. There, at one mean-value k-point, away from Γ, VASP relaxed eight defect structures with PBEsol, and then, with r²SCAN, the best at each charge that the defect held. A relaxation stops, often at its first step in the second functional, once it is predicted to gain under 4 meV more in the first or 8 meV in the second, and that gain is counted. One that runs out of steps may have up to 50 meV left. The size correction (after Kumagai and Oba) uses a static permittivity of 9.1.", "A DX centre isn't ruled out, since the search has missed that deep state of charge −1 in other such donors. Only the nearest neighbours are listed, so longer bonds may be left out.", "The remaining notes are on the crystal's structure and ground state.", "The gap in r²SCAN is typically 20 to 30% too narrow, by our tests."], "caution": "Some of these results are doubtful; see the notes after them.", "structure": {"cell": {"a": 5.878}, "sites": [["Cd", "4a", 0, 0, 0], ["S", "4c", 0.25, 0.25, 0.25]], "relaxed_in": "r²SCAN", "starting_structure": "a measured one from the Crystallography Open Database"}, "values": {"host_band_gap_eV": 2.11, "stable_charges": [1, 0], "further_charges_may_be_stable": true, "transition_levels": [{"charges": "+1/0", "above_valence_band_eV": 2.08, "below_conduction_band_eV": 0.03, "kind": "shallow donor"}], "formation_energy_with_fermi_level_at_valence_band_top_eV": {"+1": -1.37, "0": 0.71}, "formation_energy_with_fermi_level_in_mid_gap_eV": -0.32, "growth_for_these_energies": {"favours_the_defect": "most", "chemical_potentials_from_elements_at_0_K_eV": {"Cl": -2.07, "S": -1.61}, "in_equilibrium_with": ["elemental Cd", "solid CdCl₂ from the Materials Project"]}}, "measured": ["Measured on CdS (P63mc): defect level below the conduction band 0.03 eV (for Cl, donor, S site).", "Measured on CdS (P63mc): defect level below the conduction band 32.7 meV (for Cl, donor).", "Measured on CdS (P63mc): defect level below the conduction band 0.03 eV (single crystal, for Cl, donor).", "Measured on CdS (P63mc): defect level below the conduction band 33 meV (for Cl, donor, anion site).", "Measured on CdS (P63mc): defect level below the conduction band 0.0327 eV (for Cl, donor, S site)."], "ground_state": {"method": "r²SCAN", "program": "our DFT code", "energy_above_hull_meV_per_atom": 0, "magnetic_order": "none"}, "notes_on_the_results": {"notes": ["Aligned by the mean electrostatic potential, HSE06's valence-band top lies 0.38 eV below r²SCAN's, and its conduction-band bottom 0.20 eV above r²SCAN's, whose gap is 1.53 eV with the supercell's settings. Unless it is said below, a deep level stays put while those edges move, so its depth changes by that edge's shift.", "With r²SCAN, VASP also relaxed the states that are stable or nearly so in a larger supercell, of 128 atoms whose images lie 16.6 Å apart, and corrected them likewise. That changed their energies by −0.01 eV at +1. The results include those changes, while the structures and any other state's energy are the first cell's. Counting from the valence-band top, the first cell alone gave (+1/0) shallow, about 0.027 eV from the conduction-band bottom by a hydrogen-like model.", "The level (+1/0) is shallow: no deeper state of its electron was found by a search that began in PBEsol, and a hydrogen-like model with a calculated band mass of 0.17 free-electron masses binds it by roughly 0.027 eV.", "At a charge of +1, it has 4 Cd at 2.75 to 2.82 Å, where S had 4 Cd at 2.55 Å.", "Cl₂ is taken as no richer than at 1000 K and 1 bar, and all else is at 0 K. With the Fermi level less than 1.37 eV above the valence-band top its energy is below zero, so it would form until it had pushed the Fermi level back.", "Another form of this crystal is 3 meV per atom lower, so this one may be unstable to a distortion that this supercell can't hold."]}, "run_times": {"this_property": ["Our DFT code, r²SCAN single point (2 atoms, 6×6×6 k-mesh): 3 s on 4 vCPUs (AMD EPYC).", "Our DFT code, HSE06 single point (2 atoms, 6×6×6 k-mesh): 4 s on 16 vCPUs (AMD EPYC).", "Our DFT code, r²SCAN single point with band energies (2 atoms, 7×7×7 k-mesh, bands at 4 k-points): 4 s on 4 vCPUs (AMD EPYC).", "Our DFT code, r²SCAN DFPT Γ-point phonons, permittivity and Born charges with their ground state (2 atoms, 7×7×7 k-mesh, 9×9×9 k-mesh for the density and further k-points of its own for the field's response): 11 s on 4 vCPUs (AMD EPYC).", "pydefect, finite-size charge corrections, 8 runs: 2 to 3 s each on 4 vCPUs (AMD EPYC), summing to 18 s.", "Its runs, timed or not, include those on the perfect crystal, and any on an element, but not those behind its hull of competing phases."]}}